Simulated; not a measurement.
{"formula": "Cs2LiVO4", "space_group": "Cmc2_1", "property": "piezoelectric response", "method": {"name": "r²SCAN, from the Berry phases and stresses of strained cells, the Born charges and the vibrations at Γ, at 0 K", "program": "dft", "known_error": "In our tests of r²SCAN on three crystals like wurtzite, d₃₃ was 2 to 20% from the measured one, and a soft crystal's coefficients, or those whose electrons' and atoms' parts largely cancel, can be much further off."}, "notes": ["The coefficients are the independent ones of one domain, in Voigt's notation, with x along a and y in the plane of a and b. e is for a held strain, and d for a free crystal. Both change sign in the inverted crystal.", "The remaining notes are on the crystal's structure and ground state.", "In a chromate or an alkali metal's vanadate, the gap in r²SCAN can be too wide, as four were by 15 to 23% in our tests."], "caution": "Some of these results are doubtful; see the notes after them.", "values": {"largest_longitudinal_e_C_per_m2": 0.11, "largest_longitudinal_d_pC_per_N": 6.3, "largest_shear_d_pC_per_N": null, "size_of_hydrostatic_d_pC_per_N": 1.7, "largest_longitudinal_g_mV_m_per_N": 87.6, "largest_thickness_coupling_k2_percent": 0.4, "largest_shear_thickness_coupling_k2_percent": null, "largest_clamped_film_e31f_C_per_m2": 0.13, "largest_harvesting_figure_GPa": 0.23, "e_C_per_m2": {"e15": 0.0, "e24": 0.08, "e31": 0.0, "e32": 0.06, "e33": 0.1}, "d_pC_per_N": null, "elastic_constants_GPa": {"C11": 83.8, "C12": 17.7, "C13": 15.1, "C22": 45.4, "C23": 19.8, "C33": 64.9, "C44": 5.5, "C55": 6.2, "C66": 11.0}}, "structure": {"cell": {"a": 6.029, "b": 12.244, "c": 8.2}, "sites": [["Cs", "4a", 0, 0.0704, 0], ["Cs", "4a", 0, 0.3935, 0.1363], ["Li", "4a", 0, 0.2044, 0.4144], ["V", "4a", 0, 0.2999, 0.6961], ["O", "4a", 0, 0.1629, 0.6508], ["O", "4a", 0, 0.3612, 0.5084], ["O", "8b", 0.2344, 0.3356, 0.8021]], "relaxed_in": "r²SCAN", "starting_structure": "a measured one from the Crystallography Open Database"}, "ground_state": {"method": "r²SCAN", "program": "dft", "energy_above_hull_meV_per_atom": 0, "magnetic_order": "none"}, "notes_on_the_results": {"notes": ["Strain coefficients, for a free crystal, as calculated but too unsure to count: d₁₅ = 0.5, d₂₄ = 14.9, d₃₁ = −0.4, d₃₂ = 0.8 and d₃₃ = 1.3 pC/N.", "The longitudinal e is largest in size along (x, y, z) = (0.00, 0.63, 0.77), at +0.11 C/m². Of that, +0.18 comes from the electrons with the atoms held, and −0.07 from the atoms' shifts, to which the vibration at 814 cm⁻¹ (64% O and 35% V, by kinetic energy) gives −0.15.", "A plate's most nearly longitudinal thickness vibration has a coupling k² of up to 0.4%, with the plate's normal along (x, y, z) = (0.00, 0.74, 0.67). Along it, the static permittivity with the cell held is 8.0, and the stiffness against stretching is 42 GPa. A shear thickness vibration's k² is too unsure to count as a result, since a small error in the forces would change it by more than a quarter.", "In a film that its substrate holds in the plane, the transverse coefficient e₃₁,f, which is the charge on its faces for a stretch in the plane, is up to 0.13 C/m² in size, with the film's normal along (x, y, z) = (0.00, 0.94, 0.33). With that normal, e₃₁,f is −0.13 C/m² for a stretch along (x, y, z) = (0.00, −0.33, 0.94), against −0.03 for one across that. Of the −0.13, −0.16 comes from the electrons with the atoms held, and +0.03 from the atoms' shifts. The harvesting figure e₃₁,f²/ε is up to 0.23 GPa, with the normal along (x, y, z) = (0.00, 0.94, 0.33), where the film's relative permittivity is 8.2.", "The strain coefficients d are too unsure to count one by one, since together they would change by more than a quarter with C₁₁, C₂₂, … C₆₆ each 1 GPa stiffer and the vibrations stiffer by their likely error. Most of that change comes from the elastic constants. So stiffened, the largest shear coefficient would be 11.1 pC/N. The largest longitudinal d is less sensitive, and is 6.3 pC/N in size, with the field along (x, y, z) = (0.00, 0.80, 0.61). A plate's largest voltage coefficient g is less sensitive, and is 87.6 mV m/N in size, with the field along (x, y, z) = (0.00, 0.79, 0.61). The hydrostatic coefficient, which is the polarisation that an equal pressure on all sides gives, is less sensitive, and is 1.7 pC/N in size. For a field along the polar axis, in whichever sense gives the larger result, the least of the three principal strain coefficients is −0.4 pC/N. That is no further from zero than its error of 0.8 pC/N, so its sign isn't settled.", "Those oversensitive figures came out as follows: the shear k² 1.6% and the largest shear coefficient 14.9 pC/N."]}, "run_times": {"this_property": ["r²SCAN DFPT Γ-point phonons, permittivity and Born charges with their ground state (16 atoms, 45 k-points, further k-points of its own for the field's response): 41 s on 16 vCPUs (AMD EPYC).", "r²SCAN single point with Berry-phase polarisation, 7 runs (16 atoms, 48 k-points): 17 to 19 s each on 4 vCPUs (AMD EPYC), summing to 2.1 min.", "Together these used 19 vCPU-minutes."]}}